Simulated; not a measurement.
{"material": "La on BP(110)", "family": "semiconductors under one contact", "design": {"semiconductor": "BP", "face": "(110)", "contact": "La"}, "name": "La on BP(110)", "semiconductor": "BP", "semiconductor_face": "(110)", "contact": "La", "contact_structure": "fcc", "contact_space_group": "Fm-3m", "spin": "none, so any magnetic order is left out", "terminating_element": null, "segregated_element": null, "method": "Periodic cells of alternating semiconductor and contact, each with two interfaces and its own orientation of the contact, which takes the strain. The learned potential PET-MAD chose each cell's endings and arrangement. Our DFT code then relaxed all but the semiconductor's middle in r²SCAN (PAW, 480 eV). A barrier joins r²SCAN's Fermi level to the bulk's HSE06 band edges through the electrostatic potential in that middle, with spin–orbit coupling in the valence edge. It and the interface energy are means of the cell's two interfaces. The interface energy is against the bulk semiconductor and the strained contact, whose strain energy is the learned potential's, at the chemical potentials given, which are in the middle of any range that is left free, and against the pure element for any added atoms. That with no reservoir has each cell at the potentials that favour it least, of those that the two crystals allow. A relaxation has settled once its forces are under 0.12 eV/Å and the next step promises under 0.03 eV, or once they are under 0.35 eV/Å and two steps have gained under 0.03 eV.", "check_against_measurements": {"summary": "The calculated electron barriers were compared with 84 published values, for cleanly laid metals and a few silicides on 16 semiconductors, and their difference between two semiconductors under one contact was 0.42 eV off (root mean square), or 0.38 eV without two partly finished cases. Diamond, SiC, GaN and ZnO were then set aside, as their barriers had been 0.6 to 1.2 eV off in separate checks of changing the contact, and on the other eleven it was 0.30 eV off, against 0.58 eV for predicting none, with barriers that were 0.16 eV too low on average, and nearly 0.4 eV on ZnS, ZnTe and CdTe. The difference between two contacts on one III–V crystal was worse than predicting none, and so was that between two nitrides or other such compounds on Si or Ge. On Ge, counting a later comparison, six of the seven contacts that were calculated under 0.35 eV measure 0.49 to 0.60. The ordered alloys, InAs, GaSb, AlSb, AlP, BP, BAs, BeTe, CdSe, the polar faces of CdS, compound contacts on any of these but Si and Ge, hole barriers, interface energies and the effect of changing the face are unchecked.", "properties": {"electron barrier": {"bar": "missed, with an error in a change of 0.42 eV, against a bar of 0.40 and 1.50 for predicting no change, once two partly finished cases are counted", "least_change_taken_as_resolved": "0.45 eV"}}, "failed": {"a barrier's change between two contacts on one III–V crystal": "an error in a change of 0.22 eV, against a bar of 0.40 and 0.17 for predicting no change", "a barrier's change between two nitrides or other such compounds on Si or Ge": "an error in a change of 0.36 eV, against a bar of 0.40 and 0.26 for predicting no change"}}, "notes": ["every interface is clean and at 0 K; the search lets the outer 3 to 4 Å of each crystal mix, which for a reactive metal can take up most or all of the contact, as that may be only 11 Å thick", "the search is short and can miss the lowest arrangement, and the barriers have no image lowering or band bending", "the k-mesh is shifted to leave out the zone's centre, so states at a band's very edge aren't sampled; a negative barrier means that the Fermi level lies in the band, and its size is rough", "VASP supplied the band edges' small steps from the k-mesh to the true extrema, and the spin–orbit shift"], "caution": "Some of these results are doubtful; see the notes after them.", "electron_barrier_eV": 1.24, "hole_barrier_eV": 0.71, "hse06_band_gap_eV": 1.95, "interface_energy_J_per_m2": -2.22, "interface_energy_with_no_reservoir_J_per_m2": -1.5, "values_are": "means over the cells", "cells_without_a_result": 0, "barrier_standard_error_eV": 0.14, "barrier_standard_error_is": "from the 0.14 eV by which such a contact's cells usually scatter", "chemical_potentials_against_the_elements_eV": {"B": -0.48, "P": -0.48, "La": 0.0}, "cells": [{"contact_face": "(110)", "contact_strains_percent": [5.0, 5.0], "area_angstrom2": 43.6, "formula": "B37La16P45", "electron_barrier_eV": 1.24, "hole_barrier_eV": 0.71, "interface_energy_J_per_m2": -2.22, "k_mesh": [6, 4, 1], "largest_force_eV_per_angstrom": 0.106, "relaxation_settled": true, "thickest_mixed_layer_angstrom": 5.3, "contact_atoms": 16, "contact_atoms_over_3.6_angstrom_from_the_semiconductors": 0, "structure_from_the_learned_potential": {"lattice_angstrom": [[3.205, 4.532, 0.0], [-6.409, 4.532, 0.0], [-1.227, -0.589, 37.219]], "species": ["P", "La", "La", "P", "P", "La", "P", "B", "La", "B", "P", "P", "B", "B", "P", "B", "P", "P", "P", "B", "B", "B", "P", "B", "P", "B", "P", "B", "P", "B", "P", "B", "P", "B", "P", "B", "P", "B", "P", "B", "P", "B", "P", "B", "P", "B", "P", "B", "P", "B", "P", "B", "P", "B", "P", "B", "P", "B", "P", "B", "P", "B", "P", "B", "P", "B", "P", "B", "P", "B", "B", "P", "B", "P", "P", "B", "P", "P", "B", "P", "B", "La", "P", "La", "P", "P", "La", "P", "La", "P", "La", "La", "La", "La", "La", "La", "La", "La"], "cartesian_positions_angstrom": [[0.981, 2.684, -15.657], [-3.367, 5.907, -13.942], [-0.729, 2.804, -13.206], [-4.064, 3.035, -13.38], [1.789, 2.545, -11.682], [-5.574, 4.334, -11.104], [-1.751, 1.291, -10.778], [0.806, 3.978, -10.795], [-1.57, 5.201, -10.784], [-1.623, 2.241, -8.976], [0.061, 3.343, -8.949], [-3.243, 3.463, -8.896], [-4.788, 6.889, -8.538], [-1.611, 6.883, -8.754], [-3.21, 7.896, -8.66], [0.014, 4.536, -7.281], [-1.606, 1.158, -7.279], [-1.585, 5.673, -7.257], [-4.806, 5.611, -7.174], [-3.181, 4.533, -7.219], [-0.02, 0.03, -7.136], [-1.591, 6.8, -5.612], [-3.195, 3.405, -5.617], [1.604, 2.272, -5.589], [-3.208, 7.932, -5.581], [-1.605, 2.269, -5.635], [0.003, 3.408, -5.642], [-3.205, 4.532, -4.006], [-1.602, 5.665, -4.006], [0.0, 0.0, -4.006], [-4.807, 5.665, -4.006], [0.0, 4.532, -4.006], [-1.602, 1.133, -4.006], [-1.602, 6.798, -2.403], [-3.205, 3.399, -2.403], [1.602, 2.266, -2.403], [-3.205, 7.931, -2.403], [-1.602, 2.266, -2.403], [0.0, 3.399, -2.403], [-3.205, 4.532, -0.801], [-1.602, 5.665, -0.801], [0.0, 0.0, -0.801], [-4.807, 5.665, -0.801], [0.0, 4.532, -0.801], [-1.602, 1.133, -0.801], [-1.602, 6.798, 0.801], [-3.205, 3.399, 0.801], [1.602, 2.266, 0.801], [-3.205, 7.931, 0.801], [-1.602, 2.266, 0.801], [0.0, 3.399, 0.801], [-3.205, 4.532, 2.403], [-1.602, 5.665, 2.403], [0.0, 0.0, 2.403], [-4.807, 5.665, 2.403], [0.0, 4.532, 2.403], [-1.602, 1.133, 2.403], [-1.602, 6.798, 4.006], [-3.205, 3.399, 4.006], [1.602, 2.266, 4.006], [-3.205, 7.931, 4.006], [-1.602, 2.266, 4.006], [0.0, 3.399, 4.006], [-3.206, 4.533, 5.619], [-1.599, 5.665, 5.619], [-0.002, 0.002, 5.6], [-4.814, 5.668, 5.597], [-0.003, 4.532, 5.635], [-1.605, 1.139, 5.606], [1.576, 2.284, 7.175], [-1.606, 2.271, 7.199], [-3.202, 7.868, 7.201], [-1.586, 6.779, 7.228], [-3.204, 3.401, 7.263], [-0.019, 3.406, 7.275], [-0.006, 0.152, 8.506], [-4.816, 5.644, 8.746], [1.615, 5.63, 8.783], [-3.225, 4.566, 8.804], [-1.64, 5.688, 8.899], [-0.015, 4.53, 8.938], [-2.78, 2.652, 10.851], [0.255, 3.6, 10.792], [-3.675, 6.336, 11.21], [-5.097, 3.995, 12.14], [-0.887, 4.715, 12.323], [2.178, 5.11, 13.246], [1.703, 2.461, 14.333], [-1.754, 6.651, 14.254], [0.547, 6.143, 16.051], [-4.174, 4.724, 16.179], [-0.759, 3.558, 15.238], [2.204, 3.835, 17.115], [-1.577, 6.239, 18.19], [-1.59, 2.526, 18.966], [-4.76, 5.22, 19.563], [-1.244, 5.338, 21.57], [2.166, 3.775, 21.227]]}, "structure_relaxed_in_r2scan": {"lattice_angstrom": [[3.205, 4.532, 0.0], [-6.409, 4.532, 0.0], [-1.213, -0.522, 37.209]], "species": ["P", "La", "La", "P", "P", "La", "P", "B", "La", "B", "P", "P", "B", "B", "P", "B", "P", "P", "P", "B", "B", "B", "P", "B", "P", "B", "P", "B", "P", "B", "P", "B", "P", "B", "P", "B", "P", "B", "P", "B", "P", "B", "P", "B", "P", "B", "P", "B", "P", "B", "P", "B", "P", "B", "P", "B", "P", "B", "P", "B", "P", "B", "P", "B", "P", "B", "P", "B", "P", "B", "B", "P", "B", "P", "P", "B", "P", "P", "B", "P", "B", "La", "P", "La", "P", "P", "La", "P", "La", "P", "La", "La", "La", "La", "La", "La", "La", "La"], "cartesian_positions_angstrom": [[0.727, 2.804, -15.634], [-3.547, 6.055, -14.001], [-0.876, 2.908, -13.028], [-4.125, 3.06, -13.358], [1.733, 2.529, -11.614], [-5.601, 4.357, -11.066], [-1.787, 1.27, -10.685], [0.701, 3.968, -10.741], [-1.566, 5.387, -10.956], [-1.658, 2.253, -8.927], [0.005, 3.357, -8.907], [-3.238, 3.504, -8.892], [-4.823, 6.925, -8.508], [-1.616, 6.899, -8.77], [-3.231, 7.918, -8.641], [-0.007, 4.546, -7.254], [-1.623, 1.161, -7.259], [-1.602, 5.686, -7.253], [-4.813, 5.602, -7.17], [-3.189, 4.538, -7.208], [-0.038, 0.031, -7.109], [-1.598, 6.8, -5.615], [-3.2, 3.405, -5.612], [1.592, 2.281, -5.59], [-3.214, 7.928, -5.577], [-1.613, 2.269, -5.624], [-0.009, 3.406, -5.636], [-3.205, 4.532, -4.006], [-1.602, 5.665, -4.006], [0.0, 0.0, -4.006], [-4.807, 5.665, -4.006], [0.0, 4.532, -4.006], [-1.602, 1.133, -4.006], [-1.602, 6.798, -2.403], [-3.205, 3.399, -2.403], [1.602, 2.266, -2.403], [-3.205, 7.931, -2.403], [-1.602, 2.266, -2.403], [0.0, 3.399, -2.403], [-3.205, 4.532, -0.801], [-1.602, 5.665, -0.801], [0.0, 0.0, -0.801], [-4.807, 5.665, -0.801], [0.0, 4.532, -0.801], [-1.602, 1.133, -0.801], [-1.602, 6.798, 0.801], [-3.205, 3.399, 0.801], [1.602, 2.266, 0.801], [-3.205, 7.931, 0.801], [-1.602, 2.266, 0.801], [0.0, 3.399, 0.801], [-3.205, 4.532, 2.403], [-1.602, 5.665, 2.403], [0.0, 0.0, 2.403], [-4.807, 5.665, 2.403], [0.0, 4.532, 2.403], [-1.602, 1.133, 2.403], [-1.602, 6.798, 4.006], [-3.205, 3.399, 4.006], [1.602, 2.266, 4.006], [-3.205, 7.931, 4.006], [-1.602, 2.266, 4.006], [0.0, 3.399, 4.006], [-3.2, 4.53, 5.622], [-1.598, 5.671, 5.612], [-0.006, 0.016, 5.595], [-4.806, 5.666, 5.593], [-0.008, 4.534, 5.627], [-1.612, 1.14, 5.608], [1.573, 2.292, 7.156], [-1.602, 2.283, 7.184], [-3.199, 7.868, 7.191], [-1.582, 6.783, 7.221], [-3.208, 3.408, 7.256], [-0.017, 3.412, 7.262], [-0.009, 0.181, 8.474], [-4.809, 5.659, 8.718], [1.607, 5.65, 8.797], [-3.22, 4.567, 8.825], [-1.63, 5.712, 8.885], [-0.015, 4.531, 8.904], [-2.815, 2.716, 10.83], [0.232, 3.595, 10.745], [-3.683, 6.311, 11.183], [-5.096, 4.004, 12.224], [-0.908, 4.672, 12.317], [2.107, 5.104, 13.093], [1.694, 2.519, 14.328], [-1.82, 6.603, 14.235], [0.407, 6.138, 16.107], [-4.283, 4.708, 16.144], [-0.775, 3.472, 15.254], [2.265, 3.913, 17.1], [-1.656, 6.138, 18.269], [-1.646, 2.672, 18.864], [-4.966, 5.314, 19.555], [-1.363, 5.481, 21.58], [1.934, 3.945, 21.055]]}}], "notes_on_the_results": {"notes": ["in cell 1 the two interfaces together are rich in the semiconductor's anions, as the search could choose among a face's endings and add atoms; a real contact with fewer to draw on could have another barrier", "in cell 1 none of the contact's atoms is clear of the semiconductor's, so the Fermi level is the reacted layer's, which needn't be a metal", "in its cell the two crystals have mixed, so the interface isn't abrupt: the barrier there is that of the mixed layer found, and not of the contact's own crystal and face, and the interface energy includes the heat of that reaction, as far as this thin cell and short search let it go", "the search could add or remove atoms at the chemical potentials given, as if from a reservoir, and the interface energy includes what that gained; had the two crystals been their only source, with pure elements left over, the same cells would give −1.50 J/m², or less if those elements reacted in turn", "in cell 1 the thin contact has sheared, changed its structure or lost its order, as most atoms in its middle have left its crystal's sites, and the interface energy includes what that gained"]}, "run_times": ["structure search with the learned potential PET-MAD, 3 runs (98 to 137 atoms): 342 to 626 s each on 16 vCPUs (AMD EPYC, Intel Xeon).", "r²SCAN relaxation in our DFT code (98 atoms): 94 s on 16 vCPUs (AMD EPYC).", "r²SCAN single point in our DFT code (98 atoms): 259 s on 16 vCPUs (AMD EPYC)."]}